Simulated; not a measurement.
{"formula": "PrB6", "space_group": "Pm-3m", "property": "relaxed structure and ground state", "method": {"name": "revPBE", "program": "our DFT code", "in_general": "The crystal is relaxed with density functional theory in our DFT code, a plane-wave PAW code, using revPBE, a GGA functional, with spin. DFT starts from a learned potential's guess (PET-MAD or PET-OMat) where that lies near the starting structure, and from the starting structure too where the guess goes far. A few collinear magnetic orders are tried wherever a moment survives, and the relaxation keeps the starting symmetry unless such an order lowers it. All this is at 0 K, for perfectly ordered crystals, without zero-point energy, spin–orbit coupling, a Hubbard U or long-range dispersion forces.", "caveats": ["Holding 4f in the core can leave false steps in formation energy against La and Lu, which keep it in the valence. We haven't measured them in revPBE. A frozen 4f shell overstates the lanthanides' contraction. In our r²SCAN tests against measured cells, insulators' volumes were typically 2% too large with Pr or Nd and 1 to 2% too small with Dy to Tm, against 0.5% too large with Y, La or Lu.", "Our PAW files hold the 4f electrons of Pr in the core, as those of a trivalent ion, so its 4f moments and levels are left out unless a method treats that shell by name."]}, "notes": ["Pr is calculated as trivalent, with its 4f electrons held in the core, so their moment and levels are left out. Its PAW file is pslibrary's, regenerated by Quantum ESPRESSO 7.5's atomic code with an added f projector that was set by agreement with VASP.", "Holding 4f in the core can leave false steps in formation energy against La and Lu, which keep it in the valence. We haven't measured them in revPBE. A frozen 4f shell overstates the lanthanides' contraction. In our r²SCAN tests against measured cells, insulators' volumes were typically 2% too large with Pr or Nd and 1 to 2% too small with Dy to Tm, against 0.5% too large with Y, La or Lu."], "values": {"volume_Å3_per_atom": 10.33, "density_g_per_cm3": 4.72, "formation_energy_eV_per_atom": -0.471, "band_gap_eV": 0.0, "magnetic_order_without_4f_moments": "none"}, "structure": {"cell": {"a": 4.167}, "sites": [["Pr", "1a", 0, 0, 0], ["B", "6f", 0.1998, 0.5, 0.5]], "relaxed_in": "revPBE", "starting_structure": "a measured one from the Crystallography Open Database", "before_relaxation": {"space_group": "Pm-3m", "cell": {"a": 4.121}, "sites": [["Pr", "1a", 0, 0, 0], ["B", "6f", 0.207, 0.5, 0.5]]}}, "measured": ["Measured at an unlisted temperature: a = 4.121 Å (Wyckoff, The Structure of Crystals, supplement to the second edition, 1935; COD 5910067). Cells that old were often given in kX units, and so may be 0.2% too short. The relaxed volume is 3.4% larger. In the measured cell, the relaxed fractional coordinates put every atom within 0.03 Å of its measured place."], "notes_on_the_results": {"notes": ["Relaxed PrB₆: space group Pm-3m, 7 atoms in the primitive cell, 10.33 Å³ per atom, 4.72 g/cm³", "Neighbours: Pr has 24 B at 3.06 Å. B has 5 B (1 at 1.67 and 4 at 1.77 Å) and 4 Pr at 3.06 Å.", "Formation energy: −0.471 eV per atom, from double hcp Pr (space group P6_3/mmc) and α-rhombohedral B (space group R-3m).", "Magnetism: no moments survive from a start with parallel spins. Pr's 4f moment is left out, since its 4f electrons are held in the core.", "Band gap (revPBE): none, so it is a metal. The density of states at the Fermi level, averaged over about 0.1 eV, is 0.11 per eV per atom."]}, "run_times": {"this_calculation": ["Our DFT code, revPBE single point, 4 runs (7 atoms): from 2 s (128 k-points, spin-polarised) to 3 s (500 k-points, spin-polarised, light settings) on 4 vCPUs (AMD EPYC), summing to 9 s.", "Our DFT code, revPBE relaxation (7 atoms, 9×9×9 k-mesh, 6 steps): 6 s on 4 vCPUs (AMD EPYC).", "Our DFT code, revPBE single point with band energies (7 atoms, 686 k-points, bands at 118 k-points): 2 s on 4 vCPUs (AMD EPYC).", "Together these used 68 vCPU-seconds."]}}